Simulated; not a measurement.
{"formula": "RbOsOCl4", "space_group": "C2/m", "property": "band gap", "method": {"name": "HSE06, without phonons or spin–orbit coupling", "program": "dft", "known_error": "In our one test on a magnet of a 4d or 5d metal HSE06's gap was about 2 eV wider than the measured one, and in 44 magnetic insulators of 3d metals it missed by 0.7 eV on average."}, "notes": ["Whether the gap is direct is judged in the zone of the magnetic cell, which is twice as large as the crystal's primitive cell and folds its bands.", "Spin–orbit coupling, which is left out, may change this gap.", "The remaining notes are on the crystal's structure and ground state.", "The magnetic orders were compared without spin–orbit coupling, which is strong on Os, and can change which is lowest.", "r²SCAN+rVV10 can choose the wrong magnetic order, or give one to a crystal that really has none."], "caution": "The crystal's structure or ground state is in some doubt; see the notes after the results.", "structure": {"cell": {"a": 12.07, "b": 3.743, "c": 7.545, "beta": 109.63}, "sites": [["Rb", "2a", 0, 0, 0], ["Os", "2d", 0, 0.5, 0.5], ["O", "2c", 0, 0, 0.5], ["Cl", "4i", 0.3498, 0, 0.205], ["Cl", "4i", 0.3595, 0, 0.6486]], "relaxed_in": "r²SCAN+rVV10", "starting_structure": "a calculated one from the Open Quantum Materials Database"}, "values": {"band_gap_eV": 1.5, "gap_type": "direct", "least_direct_gap_eV": 1.5, "band_gap_with_spin_orbit_eV": null}, "ground_state": {"method": "r²SCAN+rVV10", "program": "dft", "energy_above_hull_meV_per_atom": 19, "band_gap_eV": 0.42, "band_gap_with_spin_orbit_eV": 0.34, "magnetic_order": "antiferromagnetic"}, "notes_on_the_results": {"notes": ["HSE06 with spin–orbit coupling isn't set up here for magnets. The change that the coupling makes in r²SCAN+rVV10 would leave a gap of 1.41 eV, but what it does to this partly filled shell there needn't hold in HSE06.", "The remaining notes are on the crystal's structure and ground state.", "The crystal's strongest bonds, judged by their lengths, formed layers before its relaxation, and now form a three-dimensional network."]}, "run_times": {"this_property": ["HSE06 single point with band energies (14 atoms, 36 k-points, bands at 8 k-points, spin-polarised): 86 s on 16 vCPUs (Intel Xeon)."]}}